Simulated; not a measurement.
{"formula": "CaCo6P4", "space_group": "P-6m2", "property": "electric field gradients and quadrupole couplings", "method": {"name": "r²SCAN", "program": "dft", "known_error": "In our tests on 74 crystals, none a known magnet or with a U, 83 quadrupole couplings lay typically 10% from the measured ones, but small ones can be far off, and in four salts with nearly degenerate d orbitals Fe's Mössbauer splittings were mostly 1.6 to 3 times too large."}, "notes": ["The gradients are for atoms at rest. Vzz is the tensor's principal value of largest size. A coupling is the size of eQVzz/h, for the isotope's tabulated quadrupole moment Q (Stone, IAEA, INDC(NDS)-0833, 2021). A site's number counts its element's sites in the structure's order.", "The remaining notes are on the crystal's structure and ground state.", "r²SCAN puts the magnetic metals Cr, Fe and Co too low in energy beside many of their compounds, so one that has been made can seem unstable, most of all where that element is among its competing phases.", "r²SCAN can give a metal moments that are too large, or that the real one lacks, and can choose the wrong order."], "caution": "Some of these results are doubtful; see the notes after them.", "values": {"sites": {"Ca": {"Vzz_1e21_V_per_m2": -1.62, "asymmetry": 0.07, "isotope": "43Ca", "quadrupole_coupling_size_MHz": 1.6, "highest_NQR_line_MHz": 0.343}, "Co1": {"Vzz_1e21_V_per_m2": -1.02, "asymmetry": 0.44, "isotope": "59Co", "quadrupole_coupling_size_MHz": 10.4, "highest_NQR_line_MHz": 2.18}, "Co2": {"Vzz_1e21_V_per_m2": 1.92, "asymmetry": 0.81, "isotope": "59Co", "quadrupole_coupling_size_MHz": 19.5, "highest_NQR_line_MHz": 3.89}, "P1": {"Vzz_1e21_V_per_m2": -0.93, "asymmetry": 0.03}, "P2": {"Vzz_1e21_V_per_m2": 2.67, "asymmetry": 0.68}}}, "structure": {"cell": {"a": 6.513, "c": 3.479}, "sites": [["Ca", "1a", 0, 0, 0], ["Co", "3j", 0.5347, 0.4653, 0], ["Co", "3k", 0.2042, 0.7958, 0.5], ["P", "1c", "1/3", "2/3", 0], ["P", "3k", 0.8112, 0.1888, 0.5]], "relaxed_in": "r²SCAN", "starting_structure": "a calculated one from the Open Quantum Materials Database"}, "ground_state": {"method": "r²SCAN", "program": "dft", "energy_above_hull_meV_per_atom": 35, "magnetic_order": "antiferromagnetic", "kind_of_order_is_decided_in_this_method": false}, "notes_on_the_results": {"notes": ["By Löwdin's projections, Co1's d orbitals hold 7.98 electrons, and dxy + dx²−y² − (dxz + dyz)/2 − dz² is −0.02, with z along the axis of Vzz; Co2's d orbitals hold 8.00 electrons, and dxy + dx²−y² − (dxz + dyz)/2 − dz² is −0.06, with z along the axis of Vzz. These counts move charge from anions to cations, so they compare only between sites with like neighbours, and to about 0.03 electron. A positive imbalance makes Vzz more positive, but uneven p orbitals, which aren't counted, often outweigh it.", "At Ca, P1 and P2, a coarser mesh of k-points may change the gradient by up to a quarter, or by 0.04 × 10²¹ V/m² where it is small.", "The gradients are those of the magnetic state, whose order, uneven filling of the orbitals or slight distortion can give a site a gradient or an asymmetry that the structure's symmetry forbids. Where it makes a site's atoms differ, the largest is given. Vzz runs from −1.02 to +0.54 at Co1, from −1.43 to +1.92 at Co2 and from +2.33 to +2.67 at P2. An NQR line leaves out the hyperfine field of that order, which would split it.", "Where the asymmetry is near 1, Vzz's sign and axis say little.", "The remaining notes are on the crystal's structure and ground state.", "The magnetic order is undecided, since the lowest states are too close to rank with confidence."]}, "run_times": {"this_property": ["r²SCAN single point with electric field gradients, 2 runs (22 atoms, spin-polarised): 65 s (360 k-points) and 2.7 min (728 k-points) on 16 vCPUs (AMD EPYC).", "r²SCAN single point (22 atoms, 448 k-points, spin-polarised): 2.5 min on 16 vCPUs (AMD EPYC).", "Together these used 1.7 vCPU-hours."]}}